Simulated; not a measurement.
{"formula": "K2Fe2O(C2O4)2Cl2·4H2O", "space_group": "Fdd2", "property": "Bader charges", "method": {"name": "r²SCAN+U+rVV10 (U = 2.5 eV on Fe), with Bader's analysis of the density", "program": "our DFT code", "known_error": "In our tests on over 100 crystals, our DFT code's and VASP's mean charges of an element differed by 0.01 e in the median, and by about 0.3 e at most, in perchlorates, where our DFT code's match a calculation with all the electrons."}, "notes": ["Sites are numbered by element in the order of the structure's list, and are given only where an element's atoms differ by 0.05 e or more.", "A Bader charge is not an oxidation state: in a salt it's usually smaller, and in an alloy it also counts how the atoms share the space.", "Our own script averages the atoms' charges, and gives any maximum of the density on a bond between two like atoms of a non-metal or metalloid to those atoms.", "The remaining notes are on the crystal's structure and ground state.", "In our tests on oxides, the gap in r²SCAN with a U missed measured ones by 0.5 eV on average, and was about as often too wide as too narrow.", "r²SCAN+U+rVV10 can choose the wrong magnetic order, or give one to a crystal that really has none."], "values": {"mean_charges_e": {"K": 0.89, "Fe": 1.88, "H": 0.59, "C": 1.75, "O": -1.22, "Cl": -0.69}, "charges_of_unlike_sites_e": {"O1": -1.13, "O2": -1.24, "O3": -1.24, "O4": -1.22, "O5": -1.25, "O6": -1.21, "O7": -1.25}, "mean_basin_volumes_Å3": {"K": 19.6, "Fe": 8.2, "H": 2.3, "C": 5.0, "O": 16.9, "Cl": 29.5}}, "structure": {"cell": {"a": 15.082, "b": 23.925, "c": 8.35}, "sites": [["K", "16b", 0.0238, 0.0788, 0], ["Fe", "16b", 0.0703, 0.4462, 0.893], ["H", "16b", 0.0233, 0.3027, 0.3624], ["H", "16b", 0.083, 0.2302, 0.1727], ["H", "16b", 0.1182, 0.491, 0.2637], ["H", "16b", 0.0812, 0.3042, 0.5124], ["C", "16b", 0.0458, 0.11, 0.6023], ["C", "16b", 0.059, 0.1383, 0.4389], ["O", "8a", 0, 0, 0.3078], ["O", "16b", 0.0102, 0.4289, 0.108], ["O", "16b", 0.0152, 0.1193, 0.3242], ["O", "16b", 0.0666, 0.3258, 0.4177], ["O", "16b", 0.0918, 0.128, 0.7155], ["O", "16b", 0.1092, 0.4883, 0.3782], ["O", "16b", 0.1131, 0.1783, 0.4334], ["Cl", "16b", 0.0721, 0.2574, 0.7545]], "relaxed_in": "r²SCAN+U+rVV10 (U = 2.5 eV on Fe)", "starting_structure": "a measured one from the Crystallography Open Database"}, "ground_state": {"method": "r²SCAN+U+rVV10", "program": "our DFT code", "energy_above_hull_meV_per_atom": 72, "magnetic_order": "antiferromagnetic"}, "run_times": {"this_property": ["Our DFT code, r²SCAN+U+rVV10 single point with Bader charges (62 atoms, 75 k-points, spin-polarised): 3.9 min on 16 vCPUs (AMD EPYC)."]}}